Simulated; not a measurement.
{"formula": "La8Ag", "space_group": "I4/mmm", "property": "plasma frequency and Fermi velocity", "method": {"name": "r²SCAN", "program": "The DFT code and BoltzTraP2 26.3.1", "known_error": "In our tests on 28 metals, its plasma frequencies missed the measured ones by 13% in the median and were mostly too high, most of all in the magnets Fe and FeSn, at 1.7 and 2.6 times the measured."}, "notes": ["BoltzTraP2 interpolated the bands from 1170 irreducible k-points. The sums over the Fermi surface are at 300 K, without spin–orbit coupling. The plasma frequency is Drude's, unscreened. All electrons are taken to have one mean free path λ, which isn't calculated. Correlations that make electrons heavier are left out."], "structure": {"cell": {"a": 10.877, "c": 5.172}, "sites": [["La", "8h", 0.3286, 0.3286, 0], ["La", "8i", 0.3109, 0, 0], ["Ag", "2a", 0, 0, 0]], "relaxed_in": "r²SCAN", "starting_structure": "a calculated one from the Alexandria database"}, "values": {"plasma_frequency_eV": 3.11, "rms_fermi_velocity_1e5_m_per_s": 2.98, "resistivity_times_mean_free_path_1e-16_ohm_m2": 16.7, "lowest_plasma_frequency_eV": 2.82, "highest_plasma_frequency_eV": 3.63, "resistivity_times_mean_free_path_along_best_axis_1e-16_ohm_m2": 12.9, "resistivity_times_mean_free_path_along_worst_axis_1e-16_ohm_m2": 19.5}, "ground_state": {"method": "r²SCAN", "program": "dft", "energy_above_hull_meV_per_atom": 76, "magnetic_order": "none"}, "notes_on_the_results": {"notes": ["The plasma frequency is 2.82 eV in the ab plane and 3.63 along c, with a root mean square of 3.11. On their own k-mesh, these sums have 1.42 states per eV and atom at the Fermi level.", "The resistivity times λ is 19.5 × 10⁻¹⁶ Ω m² in the ab plane and 12.9 along c, with a harmonic mean of 16.7."]}, "run_times": {"this_property": ["r²SCAN single point with band energies (9 atoms, 160 k-points, bands at 42 k-points): 47 s on 4 vCPUs (Intel Xeon).", "r²SCAN single point with band energies, 8 runs (9 atoms, 160 k-points): from 8 s (bands at 78 k-points) to 64 s (bands at 1,170 k-points) on 16 vCPUs, summing to 5.4 min.", "BoltzTraP2, band interpolation and Boltzmann transport, 5 runs (9 atoms, 10 bands): from 3 s (42 irreducible k-points) to 13 s (1,170 irreducible k-points) on 4 vCPUs, summing to 26 s.", "Together these used 92 vCPU-minutes."]}}